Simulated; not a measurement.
{"formula": "HfZrMnRh", "space_group": "F-43m", "property": "optical response and colour of a metal", "method": {"name": "r²SCAN", "program": "dft", "known_error": "In our tests on 21 metals, its reflectance near 633 nm missed the measured one by 4 percentage points in the median, but by 19 to 28 in copper, TiN and AuAl₂, and in an earlier test by 38 in VN."}, "notes": ["The spectrum is that of independent particles, without local fields or spin–orbit coupling. The free electrons' damping isn't calculated, but taken as 0.1 eV. The transitions between bands are smeared by 0.1 eV, and their lifetimes, which would smooth peaks and dips, are left out.", "A reflectance is a flat surface's at normal incidence, and the colour is that of its mirror reflection in daylight. They and ε are means over polarisations. The film is free-standing and has that mean ε, and the sunlight is AM1.5G. The sphere is far smaller than the wavelength, and a value for a range is a mean over photon energy.", "The lowest plasmon is taken as the first energy at which ε₁ rises through zero with an ε₂ under 2, or under 5 if that zero is sharp. The strongest peak of energy loss can lie far higher. Over 8 eV ε₁ often grazes zero, so the plasmon can be many eV wide, and another zero could have counted. Its energy hasn't been tested against measurement."], "structure": {"cell": {"a": 6.428}, "sites": [["Hf", "4a", 0, 0, 0], ["Zr", "4b", 0.5, 0.5, 0.5], ["Mn", "4c", 0.25, 0.25, 0.25], ["Rh", "4d", 0.75, 0.75, 0.75]], "relaxed_in": "r²SCAN", "starting_structure": "a calculated one from the Alexandria database"}, "values": {"unscreened_plasma_energy_of_free_electrons_eV": 2.79, "lowest_plasmon_eV": 13.31, "interband_onset_eV": null, "reflectance_percent": {"450 nm": 54, "550 nm": 52, "633 nm": 55, "650 nm": 56}, "permittivity_at_633_nm": {"ε1": 2.9, "ε2": 24}, "interband_ε2": {"0.5 eV": 67, "0.75 eV": 48, "1 eV": 38, "1.25 eV": 35, "1.5 eV": 30, "2 eV": 24, "3 eV": 18, "5 eV": 12}, "colour_CIELAB": {"L*": 78, "a*": 2, "b*": -1, "C*": 2}, "sunlight_absorbed_by_an_opaque_piece_percent": 42, "daylight_through_a_10_nm_film_percent": 20, "absorption_of_a_small_sphere_in_water_um2_per_um3": {"400 to 700 nm": 11, "700 to 1350 nm": 4.3}, "mean_interband_ε2_from_800_to_2500_nm": 42}, "ground_state": {"method": "r²SCAN", "program": "dft", "energy_above_hull_meV_per_atom": 113, "magnetic_order": "none"}, "notes_on_the_results": {"notes": ["The mean ε₁ first rises through zero at 0.77 eV, but with an ε₂ of 48 that is too damped to count as a plasmon. The lowest zero that is sharp, or has little loss, is the plasmon at 13.31 eV.", "Up to 8 eV, the mean ε₂ of the transitions between bands has a local peak of 17 at 5.6 eV. It is already over 1 at 0.3 eV, the lowest energy that is looked at, so no onset is given. A clear window, in which it stays under 1 just above the plasmon, is looked for only where the plasmon lies under 5 eV.", "Between 0.5 and 5 eV, a small sphere of it in water absorbs with its most prominent peak at 4.40 eV, where its cross-section for each volume is 45 μm² per μm³ and ε is −1.1 + 9.9i. The sphere's plasmon needs ε₁ near −3.5 and a small ε₂."]}, "run_times": {"this_property": ["r²SCAN single point with independent-particle optics (4 atoms, 1,024 k-points, 77 bands, k·p interpolation between the k-points): 29 s on 4 vCPUs (Intel Xeon)."]}}